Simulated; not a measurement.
{"formula": "MoPt3Si4", "space_group": "Pnma", "property": "Bader charges", "method": {"name": "r²SCAN, with Bader's analysis of the density", "program": "our DFT code", "known_error": "In our tests on over 100 crystals, our DFT code's and VASP's mean charges of an element differed by 0.01 e in the median, and by about 0.3 e at most, in perchlorates, where our DFT code's match a calculation with all the electrons."}, "notes": ["Sites are numbered by element in the order of the structure's list, and are given only where an element's atoms differ by 0.05 e or more.", "A Bader charge is not an oxidation state: in a salt it's usually smaller, and in an alloy it also counts how the atoms share the space.", "Our own script averages the atoms' charges, and gives any maximum of the density on a bond between two like atoms of a non-metal or metalloid to those atoms.", "Electrons between the atoms, as in an electride, count as an atom's unless the density has a maximum there.", "The values leave out spin–orbit coupling."], "structure": {"cell": {"a": 5.531, "b": 3.499, "c": 24.442}, "sites": [["Mo", "4c", 0.0042, 0.25, 0.2102], ["Pt", "4c", 0.496, 0.25, 0.5484], ["Pt", "4c", 0.5025, 0.25, 0.1694], ["Pt", "4c", 0.496, 0.25, 0.9258], ["Si", "4c", 0.1597, 0.25, 0.1097], ["Si", "4c", 0.1802, 0.25, 0.8542], ["Si", "4c", 0.1793, 0.25, 0.4806], ["Si", "4c", 0.168, 0.25, 0.7256]], "relaxed_in": "r²SCAN", "starting_structure": "a measured one from the Crystallography Open Database"}, "values": {"mean_charges_e": {"Mo": 0.37, "Pt": -1.21, "Si": 0.81}, "charges_of_unlike_sites_e": {"Pt1": -1.14, "Pt2": -1.33, "Pt3": -1.16, "Si1": 0.9, "Si2": 0.59, "Si3": 1.32, "Si4": 0.44}, "mean_basin_volumes_Å3": {"Mo": 14.7, "Pt": 19.6, "Si": 11.2}}, "ground_state": {"method": "r²SCAN", "program": "our DFT code", "energy_above_hull_meV_per_atom": 0, "magnetic_order": "none"}, "run_times": {"this_property": ["Our DFT code, r²SCAN single point with Bader charges (32 atoms, 224 k-points): 45 s on 16 vCPUs (AMD EPYC)."]}}